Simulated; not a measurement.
{"property": "capture of carriers at a defect's level", "host": "monoclinic HfO₂", "formula": "HfO2", "space_group": "P2_1/c", "defect": "C on a site of O next to N on a site of O", "symbol": "C_O–N_O", "level": "(+1/0)", "lies_on": "site 2 of O's 2 kinds (3 Hf at a mean 2.08 Å in the crystal) and site 2 of O's 2 kinds (3 Hf at a mean 2.08 Å in the crystal)", "method": "Every value is calculated by DFT, and not measured, in our plane-wave PAW DFT code. Each is under its method's name: the screened hybrid HSE06; DD-r²SCAN, which is r²SCAN with a share of 1/ε∞ = 0.22 of unscreened exact exchange; the middle-range hybrid HISS; or plain r²SCAN, whose gap is too narrow. The cell has 144 sites, on r²SCAN's lattice, with one mean-value k-point and smooth cutoffs centred on 510 eV (HSE06 and HISS) and 540 eV (DD-r²SCAN and r²SCAN). Each charge's start came from a search of many sites, shapes and spins in r²SCAN and HSE06, on an earlier build. HSE06 relaxed those starts. To find two states that a downhill path joins, one charge's structure is then given the other charge and relaxed. Each method relaxed both states at those spins, and followed each along the line through the minima, with closed shells kept unpolarised. Lower electronic states were searched for at both minima's structures, and not at the other points. The points take a looser SCF tolerance than the default, which moved a test's energy by under 0.2 meV. Where the carrier leaves its orbital on the defect, the difference of the two curves is extended as a straight line. Levels have Kumagai and Oba's correction (Phys. Rev. B 89, 195205), and count from that method's own band edges. The ions beyond the cell are added, as a second vibration that a point charge displaces, to the relaxation energies, Huang–Rhys factors, light, barriers and cross-sections. Cross-sections follow Alkauskas, Yan and Van de Walle (Phys. Rev. B 90, 075202), on each method's anharmonic curves. All take HSE06's electron–phonon coupling with the bands within 26 meV of the edge, uncorrected for the cell's charge, and a point charge's Sommerfeld factor at HSE06's harmonic mean mass. That analysis is by our own code. There is no spin–orbit coupling, dispersion term, vibrational entropy or narrowing of the gap by vibrations.", "lab_check": {"result": "This kind missed most of the marks that were set before it was compared with measurements. Only its levels passed. The figures are HSE06's, mostly for Si, Ge and GaN, and no gate oxide or silicon nitride was checked.", "levels": "Passed in HSE06 and DD-r²SCAN, and missed in the other two. 55 of 57 were found, and missed by 0.13 eV on average (10% of the gap), and by up to 0.67. DD-r²SCAN's missed by 0.13, HISS's by 0.18 and r²SCAN's by 0.28. Differences within a host missed by 0.14 eV, which is 90% of their mean size, though those over 0.2 eV had the right sign in 93% of pairs. The only three in oxides (Ga₂O₃ and ZnO) were all about 0.4 eV too shallow (34 to 71% of their depth). HSE06's gaps of GaN and AlN are 8% too narrow, and the other hybrids' 5 to 16% too wide. Oxides' gaps may be further off.", "relaxation_energies": "Missed. 20 were too large by 0.17 eV on average (53% of the measured mean), as an offset and not a factor, and the other hybrids' were larger still. In GaN about 0.07 eV of that comes from how the measured ones are defined. Changes within a host were good to 28%, and those over 0.1 eV had the right sign in 96% of pairs. Ten phonon energies were 37% too low, largely as they leave out the ions beyond the cell.", "light": "Missed. All 16 energies were too low, by 0.45 eV on average (17%; DD-r²SCAN's missed by 12% and HISS's by 11%) and by up to 1.3 in ZnO, though changes over 0.2 eV within a host all had the right sign. Ten widths in GaN were within 11% on average, but their order was unreliable.", "cross_sections": "Missed badly. 30 of 44 got a value. The 16 that release under three times their relaxation energy were off by a median factor of 10, and by up to 10⁵. The other 14 were off by a median factor of about 6,000, and by up to 10¹⁰ or more, nearly all too low, as were all 7 at attractive centres.", "barriers": "Missed. The cross-sections' own had a value for only 11, which missed by 0.02 eV on average, or as much as their size. Of the 16 classical barriers on the curves, 8 were under 0.1 eV, and the rest were 0.12 to 2.3 eV. So a high barrier or a small cross-section here doesn't show that the real capture is slow."}, "known_error": "A random sample, of 69 levels of 25 defects, was repeated in HSE06 in a cell about twice as large, at one k-point. In gaps over 2 eV the levels moved by 0.3% of the gap on average, the relaxation energies by 1.5% of their mean and the barriers by 5% of theirs. In narrower gaps those were 1.3%, 7% and 27%, the last mostly in a few cases. Cross-sections typically moved under twofold, but at worst by over 10⁵ (in Ge). By the later, fuller set of those repeats, about one in nine distances between the minima, and one in seven Huang–Rhys factors, moved by 10% or more. Searching 26 crossings in all coordinates changed their barriers by about 20% of their mean, and lowered 5 by over 0.1 eV. In a small cell, VASP's HSE06 repeated 172 sums of the two relaxation energies to 0.3% of their mean in the wider gaps, and to 0.5% in the narrower. In one more it ended in another electronic state, and was 55% higher. A barrier that rests on an extended curve is rough. Searching 61 defects again, with three times the random moves, found a lower state at 7 of their 183 stable charges (4%).", "definitions": "Q is the mass-weighted distance along the straight line from the higher charge's minimum (x = 0) to the lower's (x = 1). A charge's relaxation energy is its energy at the other's structure above its own minimum. Its phonon energy is from the cell's curvature along Q about that minimum, and its Huang–Rhys factor counts the phonons in its relaxation. A barrier on the curves is the least classical energy at which the two states meet, with the carrier at its band's edge. Tunnelling or a crossing off the line can make a real activation energy far lower, and a repulsive centre's field adds to it. Marcus's is (released − λ)²/4λ, for the mean relaxation energy λ, where the two are within twofold. A capture is inverted if it releases more than the final charge's relaxation energy. Light's energies are vertical ones, between the level and that band's edge. They're given where they lie in the gap and both charges keep the carrier on the defect, and don't show that it glows. A width is at half height, for a Gaussian. It takes one vibration along the line for all those in the cell, and so is narrower than they would give wherever soft and stiff ones both take part. A cross-section is for direct capture by many phonons alone, into one final structure, and is the coefficient over √(3kT/m), with the density-of-states mass. It leaves out capture through excited or hydrogen-like states, other vibrations, Auger capture and light, so a real one can be far larger. The carrier is taken to be in its band, though many oxides trap holes by themselves. A host's atom between the sites, with an empty site beside it, has sometimes just swung aside by about 1 Å, with its bonds whole. A small v is a vacancy.", "notes_with_values_in_HSE06_unless_they_name_another_method": ["In this host HSE06 traps a hole with no defect, about 0.11 eV from its band's edge. So a defect binds one only by as much as its level is deeper than that.", "Some of these results are doubtful; see the notes after them."], "band_gap_eV": {"HSE06": 5.72, "DD-r²SCAN": 6.58, "HISS": 6.58, "r²SCAN": 4.59}, "level_above_valence_band_eV": {"HSE06": 3.85, "DD-r²SCAN": 4.26, "HISS": 4.46, "r²SCAN": 3.03}, "distance_between_the_minima_u½Å": {"HSE06": 2.68, "DD-r²SCAN": 2.71, "HISS": 2.74, "r²SCAN": 2.64}, "longest_move_of_an_atom_Å": {"HSE06": 0.17, "DD-r²SCAN": 0.17, "HISS": 0.18, "r²SCAN": 0.17}, "part_of_each_relaxation_energy_from_ions_beyond_the_cell_eV": 0.28, "states": [{"charge": 1, "net_spin_μB": 0, "structure_in_HSE06": "One C lies between the sites, with 1 N at 1.28 Å, 4 Hf at 2.31 to 2.84 Å and 6 O at 2.54 to 2.95 Å. One N lies 0.78 Å from a 3-fold site of O, with 1 C at 1.28 Å, 3 Hf at 2.12 to 2.65 Å and 4 O at 2.67 to 2.73 Å. A 3-fold site of O is empty, 1.11 Å from the C and 2.16 Å from the N. Those two atoms are 1.28 Å apart.", "relaxation_energy_eV": {"HSE06": 1.18, "DD-r²SCAN": 1.24, "HISS": 1.29, "r²SCAN": 1.11}, "phonon_energy_meV": {"HSE06": 33, "DD-r²SCAN": 34, "HISS": 34, "r²SCAN": 32}, "Huang_Rhys_factor": {"HSE06": 31.0, "DD-r²SCAN": 32.0, "HISS": 33.0, "r²SCAN": 29.0}}, {"charge": 0, "net_spin_μB": 1, "structure_in_HSE06": "One C lies between the sites, with 1 N at 1.40 Å, 3 Hf at 2.25 to 2.53 Å and 5 O at 2.61 to 2.81 Å. One N lies 0.71 Å from a 3-fold site of O, with 1 C at 1.40 Å, 3 Hf at 2.09 to 2.54 Å and 1 O at 2.70 Å. Those two atoms are 1.40 Å apart.", "relaxation_energy_eV": {"HSE06": 1.11, "DD-r²SCAN": 1.16, "HISS": 1.21, "r²SCAN": 1.05}, "phonon_energy_meV": {"HSE06": 31, "DD-r²SCAN": 32, "HISS": 33, "r²SCAN": 31}, "Huang_Rhys_factor": {"HSE06": 30.0, "DD-r²SCAN": 31.0, "HISS": 32.0, "r²SCAN": 28.0}}], "electron_capture": {"reaction": "C_O–N_O(+1) + e⁻ → C_O–N_O(0)", "centre": "attractive", "energy_released_eV": {"HSE06": 1.87, "DD-r²SCAN": 2.32, "HISS": 2.12, "r²SCAN": 1.56}, "barrier_rests_on_an_extended_curve_in": "DD-r²SCAN", "barrier_on_the_curves_eV": {"r²SCAN": 0.07}, "Marcus's_barrier_eV": {"HSE06": 0.12, "DD-r²SCAN": 0.26, "HISS": 0.15, "r²SCAN": 0.05}, "emitted_light_eV": {"HSE06": 0.76, "DD-r²SCAN": 1.16, "HISS": 0.91, "r²SCAN": 0.51}, "its_width_at_0_K_eV": {"HSE06": 0.51, "DD-r²SCAN": 0.52, "HISS": 0.53}, "absorbed_light_that_frees_the_carrier_eV": {"HSE06": 3.05, "DD-r²SCAN": 3.56, "HISS": 3.41, "r²SCAN": 2.67}, "doubts_on_the_cross_section": "An attractive centre often captures much faster through its hydrogen-like states.", "direct_multiphonon_cross_section_at_300_K_cm²": {"HSE06": 6e-17, "DD-r²SCAN": 9e-19, "HISS": 1.8e-17, "r²SCAN": 3.8e-16}, "its_range_among_the_hybrids_in_decades": 1.8, "in_HSE06": {"coupling_eV_per_u½Å": 0.0033, "coupling_taken_at": "C_O–N_O(0)", "Sommerfeld_factor_at_300_K": 10.0, "coefficient_at_300_K_cm³_per_s": 5.7e-10, "cross_section_cm²": {"150 K": 5.3e-17, "450 K": 8.2e-17}, "its_activation_energy_near_300_K_eV": 0.02}}, "hole_capture": {"reaction": "C_O–N_O(0) + h⁺ → C_O–N_O(+1)", "centre": "neutral", "energy_released_eV": {"HSE06": 3.85, "DD-r²SCAN": 4.26, "HISS": 4.46, "r²SCAN": 3.03}, "Marcus's_barrier_eV": {"HSE06": 1.59, "DD-r²SCAN": 1.94, "HISS": 2.06, "r²SCAN": 0.88}, "emitted_light_eV": {"HSE06": 2.67, "DD-r²SCAN": 3.02, "HISS": 3.16, "r²SCAN": 1.92}, "its_width_at_0_K_eV": {"HSE06": 0.54, "DD-r²SCAN": 0.55, "HISS": 0.57, "r²SCAN": 0.52}, "absorbed_light_that_frees_the_carrier_eV": {"HSE06": 4.96, "DD-r²SCAN": 5.42, "HISS": 5.67, "r²SCAN": 4.07}, "doubts_on_the_cross_section": "In HSE06 the capture releases over three times its relaxation energy, where one vibration gives far too little, and other routes usually take over.", "direct_multiphonon_cross_section_at_300_K_cm²": {"HSE06": "under 1e-24", "DD-r²SCAN": "under 1e-24", "HISS": "under 1e-24", "r²SCAN": 2.1e-23}, "in_HSE06": {"coupling_eV_per_u½Å": 0.01, "coupling_taken_at": "C_O–N_O(+1)", "Sommerfeld_factor_at_300_K": 1.0}}, "agreement_between_methods": {"the_level_lies": {"in the gap's upper half": "HSE06, DD-r²SCAN, HISS and r²SCAN"}, "the_lower_barrier_on_the_curves_is": {"the electron's": "HSE06, DD-r²SCAN, HISS and r²SCAN"}, "the_electron's_capture_is": {"inverted": "HSE06, DD-r²SCAN, HISS and r²SCAN"}, "the_hole's_capture_is": {"inverted": "HSE06, DD-r²SCAN, HISS and r²SCAN"}, "range_of_λ_among_the_hybrids_as_percent_of_its_mean": 9}, "atoms_in_HSE06": {"orbital_that_takes_the_carrier": "By Löwdin's projections at x = 0.5 and one k-point, which can make like atoms differ, it has 37% on C1 (mostly p), 20% on N1 (mostly p), 12% on Hf3 (mostly d) and 5% on Hf1 (mostly d), and 1% on the half of the atoms that is furthest from the defect.", "bonds_and_near_distances_that_change_most_Å_from_+1_to_0": ["Hf3–C1 2.800 → 2.534", "Hf6–C1 2.836 → 2.991", "Hf5–N1 2.654 → 2.538", "C1–N1 1.285 → 1.398", "Hf4–N1 2.288 → 2.199", "Hf3–O8 2.212 → 2.292"], "columns": "atom | place at x = 0, in Å from the defect's middle | move to x = 1, in Å | moments at x = 0 and 1, in μB | Bader charges likewise", "nearest_atoms": ["C1 | 0.26 -0.14 -0.18 | -0.01 -0.01 0.17 | 0.00 0.38 | -0.18 -0.73", "N1 | -0.21 1.03 -0.40 | -0.02 0.08 0.03 | 0.00 0.19 | -1.57 -1.51", "Hf1 | 1.12 -2.30 -0.20 | -0.03 0.06 0.02 | 0.00 0.06 | 2.68 2.64", "Hf3 | 0.69 -0.16 2.58 | -0.02 0.01 -0.10 | 0.00 0.12 | 2.73 2.69", "Hf4 | 1.22 2.80 -0.14 | -0.04 -0.02 0.02 | 0.00 0.04 | 2.73 2.72", "O1 | 2.08 -1.31 1.50 | 0.10 -0.03 0.02 | 0.00 0.02 | -1.41 -1.42", "O2 | 0.39 -1.80 -2.11 | 0.04 -0.04 -0.05 | 0.00 0.04 | -1.34 -1.35", "O3 | -1.06 0.81 2.19 | -0.04 -0.01 0.05 | 0.00 0.01 | -1.38 -1.37", "O4 | 1.79 1.36 1.34 | 0.05 0.04 0.01 | 0.00 0.02 | -1.40 -1.40", "Hf5 | -1.37 2.37 -2.38 | 0.03 -0.06 0.06 | 0.00 0.02 | 2.77 2.76", "O5 | -0.16 0.89 -3.06 | 0.01 -0.02 -0.01 | 0.00 0.00 | -1.35 -1.35", "O6 | 2.29 1.28 -1.35 | 0.00 -0.01 0.00 | 0.00 0.00 | -1.40 -1.40", "O7 | -0.64 -3.37 -0.36 | -0.01 0.02 0.01 | 0.00 0.00 | -1.38 -1.38", "Hf6 | 1.55 -0.21 -2.71 | 0.00 -0.01 0.00 | 0.00 0.01 | 2.77 2.77", "O8 | 1.81 -1.27 4.13 | 0.01 -0.01 -0.01 | 0.00 0.00 | -1.41 -1.41"]}, "curves_in_HSE06": {"columns": "x | Q in u½Å | the cell's energy in eV above its own minimum, of C_O–N_O(+1) | of C_O–N_O(0). Brackets mark a point that the curve leaves out, as one charge's electrons are changing their state there or before it, and a dash one that wasn't obtained.", "points": ["-1.64 | -4.39 | 2.601 | –", "-1.21 | -3.24 | 1.404 | –", "-0.80 | -2.14 | 0.605 | (2.428)", "-0.39 | -1.05 | 0.144 | 1.583", "0.00 | 0.00 | 0.000 | 0.829", "0.25 | 0.67 | 0.057 | 0.469", "0.50 | 1.34 | 0.227 | 0.210", "0.75 | 2.01 | 0.507 | 0.053", "1.00 | 2.68 | 0.896 | 0.000", "1.41 | 3.77 | 1.754 | 0.143", "1.83 | 4.91 | 2.944 | 0.607", "2.26 | 6.04 | 4.429 | 1.411", "2.69 | 7.20 | 6.241 | 2.620"]}, "host_crystal": {"primitive_cell_Å": ["5.1136 0.0000 -0.0068", "0.0000 5.1816 0.0000", "-0.8647 0.0000 5.2237"], "supercell_matrix": [[-1, 2, -1], [1, 2, 1], [2, -1, -1]], "nearest_image_Å": 12.4, "means_over_directions_in_r²SCAN": {"optical_permittivity": 4.55, "static_permittivity": 17.6, "mean_longitudinal_optical_phonon_meV": 83}, "masses_of_one_band_and_valley_in_HSE06": {"electron": {"density_of_states": 1.6, "harmonic_mean": 1.3}, "hole": {"density_of_states": 3.1, "harmonic_mean": 2.7}}}, "notes_on_the_results": {"notes_with_values_in_HSE06_unless_they_name_another_method": ["In C_O–N_O(+1), C has left its site.", "At the other charge's structure C_O–N_O(+1) has a lower electronic state than the one whose values are given: by 0.06 eV in DD-r²SCAN (net spin 0 μB).", "This C_O–N_O(0) lies 0.08 eV above the lowest that was found at that charge, which lies on site 1 of O's 2 kinds (4 Hf at a mean 2.20 Å in the crystal) and site 2 of O's 2 kinds (3 Hf at a mean 2.08 Å in the crystal). The level between the two charges' lowest states, which needs a change of site, is at 3.77 eV from the valence band's edge.", "C_O–N_O(0) is never the lowest charge (a negative U), by at least 0.06 eV: +1 and -3 are equal at 3.71 eV from the valence band's edge, though their lowest states and its own aren't all on one kind of site."]}, "run_times": ["HSE06 relaxation and search for lower electronic states in our DFT code, 4 runs (144 atoms): 30 to 37 s each on one H100.", "HSE06 in our DFT code: both charges' relaxations, the points of both curves, and the searches for lower electronic states (144 atoms): 278 s on one H100.", "HSE06 relaxation of the perfect supercell, and band edges in the primitive cell, in our DFT code (144 atoms): 19 s on one H200.", "HSE06 electron–phonon couplings with the band edges in our DFT code (144 atoms): 153 s on one H100.", "DD-r²SCAN in our DFT code: both charges' relaxations, the points of both curves, and the searches for lower electronic states (144 atoms): 337 s on one H100.", "DD-r²SCAN relaxation of the perfect supercell, and band edges in the primitive cell, in our DFT code (144 atoms): 17 s on one H200.", "HISS in our DFT code: both charges' relaxations, the points of both curves, and the searches for lower electronic states (144 atoms): 371 s on one H100.", "HISS relaxation of the perfect supercell, and band edges in the primitive cell, in our DFT code (144 atoms): 49 s on one H200.", "r²SCAN in our DFT code: both charges' relaxations, the points of both curves, and the searches for lower electronic states (144 atoms): 1,503 s on 32 vCPUs (Intel Xeon 6975P-C).", "r²SCAN relaxation of the perfect supercell, and band edges in the primitive cell, in our DFT code (144 atoms): 20 s on 32 vCPUs (AMD EPYC)."]}